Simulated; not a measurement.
{"formula": "Sn5Te4S", "space_group": "R3m", "property": "second-order optical susceptibility", "method": {"name": "r²SCAN perturbation theory to third order, for the electrons at low frequency with the ions held, on the structure from r²SCAN+rVV10", "program": "The DFT code, with our own scripts for the figures over directions", "known_error": "The error of these figures isn't known, since our tests against measurement counted no such run."}, "notes": ["The response has local fields but no excitons, and keeps r²SCAN's own gap, which is about 0.5 eV on its k-mesh, though a mesh can miss the band edges.", "Where a cation has a lone pair, as Pb, Bi and Sn can, r²SCAN can greatly overstate the polar distortion, as it did in PbTiO₃ and Sn₂P₂S₆."], "caution": "Some of these results are doubtful; see the notes after them.", "structure": {"cell": {"a": 4.398, "c": 53.9}, "sites": [["Sn", "3a", 0, 0, 0], ["Sn", "3a", 0, 0, 0.1944], ["Sn", "3a", 0, 0, 0.3886], ["Sn", "3a", 0, 0, 0.5972], ["Sn", "3a", 0, 0, 0.7915], ["Te", "3a", 0, 0, 0.0882], ["Te", "3a", 0, 0, 0.2967], ["Te", "3a", 0, 0, 0.4911], ["Te", "3a", 0, 0, 0.8939], ["S", "3a", 0, 0, 0.6918]], "relaxed_in": "r²SCAN+rVV10", "starting_structure": "a calculated one, made by putting other elements into a structure from the Materials Project or the Crystallography Open Database and relaxing it with the learned potential PET-OMat"}, "values": {"powder_d_pm_per_V": null, "largest_d_with_pump_and_harmonic_polarised_alike_pm_per_V": null}, "ground_state": {"method": "r²SCAN+rVV10", "program": "dft", "energy_above_hull_meV_per_atom": 29, "magnetic_order": "none"}, "notes_on_the_results": {"notes": ["This run failed a check, so its figures are only in these notes, as calculated, and aren't given as values. In r²SCAN+rVV10 the gap is only 0.10 eV, under our limit of 0.3 eV, below which a response of third order may be far off. In r²SCAN+rVV10 the least direct gap is only 0.12 eV, under our limit of 0.7 eV, below which a response of third order depends strongly on the gap, and may not be converged.", "d = χ⁽²⁾/2 in pm/V, with x along a and z along c: d₃₃ = −32989, d₂₂ = +13286, d₃₁ = −12482, and symmetry gives the rest.", "Kurtz and Perry's root mean square over orientations, as for a powder, is 23082 pm/V. With the pump and its harmonic polarised alike, d reaches 32989 pm/V, along c.", "The electrons' refractive index at low frequency is 7.048 for light polarised across c and 6.950 along it. Miller's ratio, the powder's d over the cube of the mean susceptibility of 48.2, is 0.206 pm/V. The run bounds its own numerical error at 32.0 pm/V in an entry of d.", "A vibration at Γ is imaginary, at 41i cm⁻¹, so in r²SCAN+rVV10 the crystal would distort, unless zero-point motion or heat holds it. The values are for the structure as it stands.", "Spin–orbit coupling, which this response leaves out, closes the crystal's calculated gap, and if it closes the real one these values don't hold.", "The remaining notes are on the crystal's structure and ground state.", "In r²SCAN+rVV10, a gap as narrow as this crystal's is often half the real one, or less."]}, "run_times": {"this_property": ["r²SCAN DFPT Raman tensors and χ⁽²⁾ with their ground state (10 atoms, 49 k-points, 784-point k-mesh for the density and further k-points of its own for the field's response): 49 min on 16 vCPUs (AMD EPYC)."]}}